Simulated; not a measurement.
{"formula": "Ge3As2Se6", "space_group": "R-3m", "property": "orbital make-up of the electronic states", "method": {"name": "r²SCAN+rVV10, with Löwdin's projections of the states", "program": "our DFT code", "known_error": "In our tests on 61 crystals, our DFT code and VASP agreed within 0.05 eV on a centre and 1 point on a share nine times in ten, but another choice of orbitals often changes a share by 10 to 60% of itself, and typically moves a centre by 0.1 eV, or by 0.3 for an early metal's d and 0.7 for a metal's p."}, "notes": ["Our DFT code projects the states on free atoms' orbitals, made orthogonal by Löwdin's method, and our own script averages over energy, so counts and shares are approximate.", "A shell's centre is the mean energy of the middle 80% of its filled states, over all its element's atoms, and its marks are the means around their 10% and 90% points. Its count includes its share of the bonds, so a formally empty shell has one too.", "Energies are from the valence-band top, and states are counted down to −17 eV. A shell may have gaps between its marks, so its centre is a mean and needn't be a level. Weight in a distant band can pull a mark far out, and the centre too.", "The shares of the highest filled and the lowest empty state are means over any states that are degenerate with them. Those within 0.3 eV can differ, since a flatter band nearby can outweigh that state.", "The rest of the states lies in shells that aren't named, such as most elements' outer s, or in no orbital, as between the atoms.", "These states are calculated without spin–orbit coupling, which would split Se 4p."], "caution": "The crystal's structure or ground state is in some doubt; see the notes after the results.", "structure": {"cell": {"a": 3.868, "c": 57.085}, "sites": [["Ge", "3a", 0, 0, 0], ["Ge", "6c", 0, 0, 0.2751], ["As", "6c", 0, 0, 0.4504], ["Se", "6c", 0, 0, 0.0863], ["Se", "6c", 0, 0, 0.1919], ["Se", "6c", 0, 0, 0.3621]], "relaxed_in": "r²SCAN+rVV10", "starting_structure": "a calculated one from the Alexandria database"}, "values": {"filled_shells": {"Ge 4s": {"electrons_per_atom": 1.9, "centre_eV": -7.2, "lower_mark_eV": -11.1, "upper_mark_eV": -1.0}, "Ge 4p": {"electrons_per_atom": 2.0, "centre_eV": null, "lower_mark_eV": null, "upper_mark_eV": -1.7}, "As 4s": {"electrons_per_atom": 1.9, "centre_eV": -10.83, "lower_mark_eV": -15.0, "upper_mark_eV": -2.7}, "As 4p": {"electrons_per_atom": 2.7, "centre_eV": null, "lower_mark_eV": null, "upper_mark_eV": -2.5}, "Se 4p": {"electrons_per_atom": 4.3, "centre_eV": -3.48, "lower_mark_eV": -7.4, "upper_mark_eV": -1.1}}, "shares_within_0.3_eV_of_the_valence_band_top_percent": {"Se 4p": 55, "Ge 4s": 20, "Ge 4p": 10, "As 4p": 7, "As 4s": 3, "the rest": 6}, "shares_within_0.3_eV_of_the_conduction_band_bottom_percent": {"As 4p": 48, "Ge 4p": 19, "Se 4p": 19, "Ge 4s": 1, "the rest": 12}, "shares_of_the_highest_filled_state_percent": {"Se 4p": 41, "Ge 4s": 18, "Ge 4p": 16, "As 4p": 13, "As 4s": 1, "the rest": 10}, "shares_of_the_lowest_empty_state_percent": {"As 4p": 55, "Ge 4p": 20, "Se 4p": 13, "the rest": 12}}, "ground_state": {"method": "r²SCAN+rVV10", "program": "our DFT code", "energy_above_hull_meV_per_atom": 112, "magnetic_order": "none"}, "notes_on_the_results": {"notes": ["Part of Ge 4p lies far down, among the s bands, which pull its lower mark down to −13.5 eV, and can pull its centre too, which comes out at −4.81 eV, so neither is given as a value.", "Part of As 4p lies far down, among the s bands, which pull its lower mark down to −11.2 eV, and can pull its centre too, which comes out at −4.88 eV, so neither is given as a value.", "The remaining notes are on the crystal's structure and ground state.", "In r²SCAN+rVV10, a gap as narrow as this crystal's is often half the real one, or less."]}, "run_times": {"this_property": ["Our DFT code, r²SCAN+rVV10 single point with density of states (11 atoms, 9×9×9 k-mesh, 17×17×17 k-mesh for the density of states): 53 s on 16 vCPUs (AMD EPYC)."]}}